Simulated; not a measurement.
{"formula": "C6H12O4S", "space_group": "P2_1", "property": "relaxed structure and formation energy", "method": {"name": "r²SCAN+rVV10", "program": "dft", "known_error": "On molecular and organic crystals with hydrogen in our tests, none with a Hubbard U, it put 14 formation energies 0.1 eV per atom below their measured enthalpies, and made volumes 5% too small, on average. Its competing phases and elements may have used any of our builds. Put on one zero, their energies agreed within 0.13 meV per atom in nine of ten, but about one magnetic run in fifty ended in another state."}, "notes": ["The hull is built from a list of measured and predicted phases of these elements, in the same method. Most of those were relaxed by a learned potential and then loosely by DFT, which in a few left the potential's cell as it was.", "The formation energy leaves out zero-point energy, which matters with so much hydrogen.", "The cohesive energy is relative to free atoms, and not to free molecules.", "An organic compound can lie far above the hull and still keep, since its bonds change only over high barriers.", "The groups are judged by their atoms' distances, and leave out bonds to metals.", "A label such as C1 counts that element's sites, in the structure's order.", "The formation energy is relative to graphite, H₂ molecules, O₂ molecules and orthorhombic S₈.", "In a crystal of molecules, the gap in r²SCAN+rVV10 was typically 35 to 45% narrower than by G₀W₀ in our tests."], "structure": {"cell": {"a": 4.646, "b": 8.053, "c": 9.609, "beta": 94.4}, "sites": [["C", "2a", 0.1712, 0, 0.3536], ["C", "2a", 0.1661, 0.9932, 0.0906], ["C", "2a", 0.2, 0.2783, 0.2391], ["C", "2a", 0.2471, 0.901, 0.2259], ["C", "2a", 0.2643, 0.4633, 0.2518], ["C", "2a", 0.3054, 0.1722, 0.3654], ["H", "2a", -0.0366, 0.2686, 0.2244], ["H", "2a", 0.0681, 0.5104, 0.9205], ["H", "2a", 0.064, 0.515, 0.6528], ["H", "2a", 0.0928, 0.8357, 0.4949], ["H", "2a", 0.1159, 0.7876, 0.2241], ["H", "2a", 0.1563, 0.5249, 0.161], ["H", "2a", 0.1697, 0.5115, 0.3449], ["H", "2a", 0.2318, 0.9214, 0.0021], ["H", "2a", 0.3816, 0.3055, 0.5364], ["H", "2a", 0.3552, 0.9924, 0.6492], ["H", "2a", 0.4348, 0.2402, 0.7695], ["H", "2a", 0.4586, 0.6631, 0.6281], ["O", "2a", 0.219, 0.2419, 0.4925], ["O", "2a", 0.2594, 0.9073, 0.4766], ["O", "2a", 0.4377, 1.0072, 0.7453], ["O", "2a", 0.4549, 0.36, 0.7579], ["S", "2a", 0.3418, 0.1932, 0.0825]], "relaxed_in": "r²SCAN+rVV10", "before_relaxation": {"source": "a measured one from the Crystallography Open Database", "space_group": "P2_1", "cell": {"a": 4.844, "b": 8.146, "c": 9.669, "beta": 94.02}, "sites": [["C", "2a", 0.1749, 0, 0.3513], ["C", "2a", 0.1803, 0.9916, 0.0905], ["C", "2a", 0.2162, 0.2745, 0.2371], ["C", "2a", 0.2529, 0.9018, 0.2254], ["C", "2a", 0.2908, 0.4567, 0.2481], ["C", "2a", 0.3089, 0.1703, 0.3636], ["H", "2a", 0.014, 0.2672, 0.225], ["H", "2a", 0.0183, 0.5087, 0.92], ["H", "2a", 0.0265, 0.5141, 0.655], ["H", "2a", 0.1174, 0.8571, 0.4986], ["H", "2a", 0.1492, 0.7985, 0.2235], ["H", "2a", 0.1981, 0.5139, 0.1701], ["H", "2a", 0.2194, 0.5003, 0.3319], ["H", "2a", 0.2314, 0.9239, 0.0138], ["H", "2a", 0.3494, 0.2862, 0.5309], ["H", "2a", 0.3547, 0.984, 0.6694], ["H", "2a", 0.43, 0.2736, 0.7891], ["H", "2a", 0.489, 0.6598, 0.6293], ["O", "2a", 0.2179, 0.2423, 0.4876], ["O", "2a", 0.2521, 0.9078, 0.4744], ["O", "2a", 0.4232, 0.9916, 0.7491], ["O", "2a", 0.4587, 0.3637, 0.7551], ["S", "2a", 0.3528, 0.1875, 0.0828]]}}, "values": {"formation_energy_eV_per_atom": -0.453, "energy_above_hull_meV_per_atom": 159, "cohesive_energy_eV_per_atom": 4.31, "band_gap_eV": 4.26, "gap_is_direct": false, "least_direct_gap_eV": 4.5, "density_g_per_cm3": 1.67, "volume_Å3_per_atom": 7.79, "magnetic_order": "none", "covalent_groups_of_non_metals_per_formula_unit": {"C6H12O4S": 1}, "dimensions_of_bonding": 0, "is_polar": true, "nearest_neighbours_Å": {"H–O": 0.98, "C–H": 1.09, "C–S": 1.81}, "neighbours": {"C1, C4 and C6": "1 H at 1.10 Å, 1 O at 1.42 to 1.43 Å and 2 C at 1.52 to 1.53 Å", "C2": "2 H at 1.09 Å (109° apart), 1 C at 1.52 Å and 1 S at 1.81 Å (C–C–S 113°)", "C3": "1 H at 1.10 Å, 2 C at 1.52 and 1.53 Å (C–C–C 116°) and 1 S at 1.82 Å", "C5": "2 H at 1.09 and 1.10 Å (108° apart), 1 O at 1.43 Å and 1 C at 1.52 Å (O–C–C 115°)", "H1, H2, H3, H5, H6, H7, H8 and H12": "1 C at 1.09 to 1.10 Å", "H4": "1 O at 0.99 Å, facing 1 O at 1.65 Å (O–H···O 169°)", "H9, H10 and H11": "1 O at 0.98 Å, facing 1 O at 1.82 to 1.89 Å (O–H···O 149 to 165°)", "O1, O2, O3 and O4": "1 H at 0.98 to 0.99 Å and 1 C at 1.42 to 1.43 Å", "S": "2 C at 1.81 and 1.82 Å (96° apart)"}, "lowest_mixture_of_other_formulas": [{"formula": "H2O", "space_group": "R-3", "share_of_atoms": 0.522, "formation_energy_eV_per_atom": -1.067, "structure_is_from": "the Materials Project"}, {"formula": "CH4", "space_group": "I-43m", "share_of_atoms": 0.217, "formation_energy_eV_per_atom": -0.258, "structure_is_from": "the Materials Project"}, {"formula": "C", "share_of_atoms": 0.217}, {"formula": "S", "share_of_atoms": 0.043}], "energy_above_that_mixture_meV_per_atom": 159}, "measured": ["Measured at an unlisted temperature: a = 4.844 Å, b = 8.146 Å, c = 9.669 Å and β = 94.02° (Journal of Organic Chemistry, 2010; COD 4025691). The relaxed volume is 5.8% smaller. In the measured cell, the relaxed fractional coordinates put every atom but H within 0.14 Å of its measured place, and every H within 0.36 Å. A measured place of H is often rough, above all where it was found with X-rays, which hardly see H and put it too near the atom that it is bonded to.", "Measured: volume 8.27 Å³/atom (273 K, diffraction)."], "notes_on_the_results": {"notes": ["DFT reaches this structure both by itself and after a learned potential has taken the relaxation's first steps. No distortion of lower symmetry was looked for, except any that an order of spins or orbitals brings, so the crystal may be unstable against one.", "Its volume ends 6% smaller than in the measured structure from which it began. The calculation leaves out thermal and zero-point expansion.", "The strongest bonds, judged by their lengths, form separate C₆H₁₂O₄S groups, and the shortest contact between those is H–O at 1.65 Å. Between atoms other than H it is O–O at 2.63 Å.", "Another structure of this formula, in space group P2_12_12_1, made of separate C₆H₁₂O₄S molecules whose atoms are bonded differently, lies 8 meV per atom above the crystal.", "The relaxed crystal is itself among the listed phases, and the Materials Project or the COD lists a sample in its space group.", "No moments survive from a start with parallel spins.", "The band gap is indirect, from the zone-boundary point k = (0.5, 0, 0) to the zone-boundary point k = (0, 0, 0.5). The least direct gap lies at the zone-boundary point k = (0, 0, 0.5). Here k is in the reciprocal axes of the conventional cell."]}, "run_times": {"relaxation_and_ground_state": ["The learned potential PET-MAD, first guess at the structure, which DFT may not use (46 atoms): 49 s on 4 vCPUs (AMD EPYC).", "r²SCAN+rVV10 single point, 2 runs (46 atoms, 30 k-points, spin-polarised): 15 to 16 s each on 16 vCPUs (AMD EPYC).", "r²SCAN+rVV10 relaxation, 4 runs (46 atoms): from 15 s (20 k-points, 7 steps) to 28 s (30 k-points, 12 steps) on 16 vCPUs (AMD EPYC), summing to 82 s.", "r²SCAN+rVV10 single point with band energies, 3 runs (46 atoms, 36 k-points): from 11 s (bands at 22 k-points) to 21 s (bands at 77 k-points) on 16 vCPUs (AMD EPYC), summing to 49 s.", "Together these used 46 vCPU-minutes."]}}